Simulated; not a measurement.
{"formula": "NiCr2GeO6", "space_group": "R3", "property": "dielectric response", "method": {"name": "r²SCAN+U (U = 2.4 eV on Ni and 1 eV on Cr) finite displacements for the vibrations and the Born charges, by forces and Berry phases, and HSE06 perturbation theory for the electronic permittivity, at 0 K, in its magnetic order", "program": "dft", "known_error": "In our tests of this method on magnetic insulators in which HSE06 gave a value, most of them with a U, the electronic permittivity was typically 5% from the measured one (12 crystals, whose mean errors reached 10%), and the static one typically 7% (15, many measured at room temperature, whose mean errors reached 21%)."}, "notes": ["Perturbation theory here doesn't take r²SCAN with spin, so the electronic permittivity is HSE06's, on the same structure.", "The indices and the reflectance, at normal incidence, hold well below the gap and above the vibrations, and the polarisability is by Clausius and Mossotti's relation. A single permittivity is a mean over directions, and the single index and the reflectance follow from the mean electronic permittivity. The principal indices are listed lowest first, and the birefringence is their spread.", "Tensors have x along a and y in the plane of a and b, and a Born tensor is that of the atom at its site's listed position, with a row for each direction of the field. An element's sites are numbered in the structure's order.", "The listed frequencies are harmonic, at Γ and transverse, with each degenerate set given once. Stability away from Γ wasn't calculated.", "The static permittivity is for a cell that keeps its shape, so it leaves out any part from a piezoelectric strain.", "The remaining notes are on the crystal's structure and ground state.", "In our tests on oxides, the gap in r²SCAN with a U missed measured ones by 0.5 eV on average, and was about as often too wide as too narrow.", "r²SCAN+U can choose the wrong magnetic order, or give one to a crystal that really has none."], "structure": {"cell": {"a": 4.976, "c": 13.542}, "sites": [["Ni", "3a", 0, 0, 0], ["Cr", "3a", 0, 0, 0.2026], ["Cr", "3a", 0, 0, 0.704], ["Ge", "3a", 0, 0, 0.505], ["O", "9b", 0.0104, 0.357, 0.7755], ["O", "9b", 0.045, 0.6753, 0.2689]], "relaxed_in": "r²SCAN+U (U = 2.4 eV on Ni and 1 eV on Cr)", "starting_structure": "a calculated one from the Alexandria database"}, "values": {"static_permittivity": 10.5, "electronic_permittivity": 4.72, "ionic_permittivity": 5.78, "refractive_index": 2.17, "principal_refractive_indices": [2.168, 2.168, 2.18], "birefringence": 0.012, "reflectance_below_the_gap": 0.137, "electronic_polarisability_Å3_per_formula_unit": 12.8, "static_permittivity_tensor": [[9.7, 0, 0], [0, 9.7, 0], [0, 0, 12.1]], "electronic_permittivity_tensor": [[4.7, 0, 0], [0, 4.7, 0], [0, 0, 4.75]], "born_charges_e": [{"site": "Ni", "mean": 2.12, "tensor": [[2.08, 0.07, 0], [-0.07, 2.08, 0], [0, 0, 2.19]]}, {"site": "Cr1", "mean": 3.15, "tensor": [[3.25, -0.33, 0], [0.33, 3.25, 0], [0, 0, 2.95]]}, {"site": "Cr2", "mean": 3.28, "tensor": [[3.09, 0.23, 0], [-0.23, 3.09, 0], [0, 0, 3.67]]}, {"site": "Ge", "mean": 4.06, "tensor": [[4.06, -0.05, 0], [0.05, 4.06, 0], [0, 0, 4.07]]}, {"site": "O1", "mean": -2.16, "tensor": [[-2.06, -0.09, 0.44], [-0.16, -2.23, -0.55], [0.65, -0.66, -2.18]]}, {"site": "O2", "mean": -2.05, "tensor": [[-2.29, 0.28, -0.31], [0.31, -1.74, 0.54], [-0.3, 0.64, -2.11]]}], "infrared_active_frequencies_cm-1": [202, 244, 261, 291, 343, 368, 375, 409, 430, 463, 498, 509, 519, 562, 590, 644, 651, 686], "permittivity_that_each_adds": [0.0, 0.08, 0.43, 0.1, 0.06, 0.21, 0.77, 0.02, 0.25, 0.11, 0.08, 1.07, 2.31, 0.01, 0.22, 0.03, 0.03, 0.0], "other_optical_frequencies_cm-1": [], "highest_polar_longitudinal_frequency_cm-1": 733}, "ground_state": {"method": "r²SCAN+U", "program": "dft", "energy_above_hull_meV_per_atom": 25, "magnetic_order": "ferrimagnetic"}, "notes_on_the_results": {"notes": ["Of the 5.78 that the ions add to the mean permittivity, 2.31 comes from the vibration at 519 cm⁻¹ (kinetic energy 78% O and 17% Cr), 1.07 from that at 509 cm⁻¹ (79% O and 17% Cr) and 0.77 from that at 375 cm⁻¹ (61% O and 37% Cr). The lowest vibration that adds 0.1 or more is at 261 cm⁻¹ (40% Cr, 28% Ge, 22% Ni and 10% O), and adds 0.43. The polar vibrations' mean frequency, weighted by what each adds and taken over inverse squares, is 430 cm⁻¹.", "The lowest optical vibration's kinetic energy is 54% Ni, 22% Ge and 21% Cr, and the highest one's 100% O.", "For comparison, the crystal was relaxed again and calculated wholly in PBEsol, with a U of 2.8 eV on Cr and 6.2 eV on Ni. Its volume there is the same. Its gap on the k-mesh is then 2.52 eV. That gives a mean electronic permittivity of 5.71 and a static one of 11.3, with the lowest vibration at 200 cm⁻¹. That relaxation, and any run in PBEsol with phonons or Berry phases, count in this record's times, but not in its values."]}, "run_times": {"this_property": ["r²SCAN+U finite-difference Γ-point phonons with their ground state (10 atoms, 196 k-points, spin-polarised): 2.3 min on 16 vCPUs (AMD EPYC).", "r²SCAN+U single point with Berry-phase polarisation (10 atoms, 6×6×6 k-mesh, spin-polarised): 17 s on 4 vCPUs (AMD EPYC).", "r²SCAN+U single point with Berry-phase polarisation, 20 runs (10 atoms, 6×6×6 k-mesh, spin-polarised): 12 to 24 s each on 16 vCPUs, summing to 5.8 min.", "HSE06 single point (10 atoms, 4×4×4 k-mesh, spin-polarised): 21 s on 16 vCPUs (AMD EPYC).", "HSE06 DFPT permittivity and Born charges with their ground state (10 atoms, 4×4×4 k-mesh, further k-points of its own for the field's response, spin-polarised): 2.5 min on 16 vCPUs (AMD EPYC).", "PBEsol+U single point, 2 runs (10 atoms, spin-polarised): 9 s (98 k-points) and 24 s (432 k-points) on 4 vCPUs (AMD EPYC).", "PBEsol+U relaxation (10 atoms, 98 k-points, spin-polarised, 5 steps): 15 s on 4 vCPUs (AMD EPYC).", "PBEsol+U single point with band energies (10 atoms, 432 k-points, bands at 113 k-points, spin-polarised): 13 s on 16 vCPUs (AMD EPYC).", "PBEsol+U single point with band energies, 2 runs (10 atoms, 432 k-points, spin-polarised): 23 s (bands at 15 k-points) and 28 s (bands at 37 k-points) on 4 vCPUs (AMD EPYC).", "PBEsol+U DFPT Γ-point phonons, permittivity and Born charges with their ground state (10 atoms, 196 k-points, further k-points of its own for the field's response, spin-polarised): 54 s on 16 vCPUs (AMD EPYC).", "Together these used 3.4 vCPU-hours."]}}